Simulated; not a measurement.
{"formula": "Y2MnTe4", "space_group": "Fd-3m", "property": "band gap", "method": {"name": "HSE06, without phonons or spin–orbit coupling, but for the values that name the coupling", "program": "dft", "known_error": "In our tests on eight chalcogenides of divalent manganese, HSE06 missed the measured gap by 0.3 eV on average, and was about 1 eV too narrow in the one oxide."}, "notes": ["Whether the gap is direct is judged in the zone of the magnetic cell, which is twice as large as the crystal's primitive cell and folds its bands.", "That is with the moments along c, and is only an estimate, since a magnet's band edges may be other states in the two methods.", "The remaining notes are on the crystal's structure and ground state.", "r²SCAN+rVV10 can choose the wrong magnetic order, or give one to a crystal that really has none."], "caution": "The crystal's structure or ground state is in some doubt; see the notes after the results.", "structure": {"origin_choice": 2, "cell": {"a": 12.391}, "sites": [["Y", "16c", 0, 0, 0], ["Mn", "8b", 0.375, 0.375, 0.375], ["Te", "32e", 0.2476, 0.2476, 0.2476]], "relaxed_in": "r²SCAN+rVV10", "starting_structure": "a calculated one from the Alexandria database"}, "values": {"band_gap_eV": 1.23, "gap_type": "direct", "least_direct_gap_eV": 1.23, "band_gap_with_spin_orbit_eV": 1.0}, "ground_state": {"method": "r²SCAN+rVV10", "program": "dft", "energy_above_hull_meV_per_atom": 28, "band_gap_eV": 0.88, "band_gap_with_spin_orbit_eV": 0.65, "magnetic_order": "antiferromagnetic"}, "notes_on_the_results": {"notes": ["The gap with spin–orbit coupling is HSE06's, less the 0.23 eV that the coupling takes from the gap in r²SCAN+rVV10 on this structure.", "The remaining notes are on the crystal's structure and ground state.", "The ground state's band edges weren't searched for again with spin–orbit coupling, so its gap with that may be too wide."]}, "run_times": {"this_property": ["HSE06 single point with band energies (28 atoms, 8 k-points, bands at 3 k-points, spin-polarised): 89 s on 32 vCPUs (AMD EPYC).", "PBEsol+U single point, 2 runs (28 atoms, 4 k-points, spin-polarised): 28 to 33 s each on 4 vCPUs (AMD EPYC).", "PBEsol+U search for the lowest filling of the orbitals (28 atoms, 4 k-points, spin-polarised, light settings): 25 s on 4 vCPUs (AMD EPYC).", "HSE06 single point with band energies (28 atoms, 8 k-points, bands at 3 k-points, spin-polarised): 9.8 min on 32 vCPUs (AMD EPYC).", "Together these used 6.1 vCPU-hours."]}}